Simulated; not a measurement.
{"formula": "V4MoMn5", "space_group": "P4/mmm", "property": "Bader charges", "method": {"name": "r²SCAN, with Bader's analysis of the density", "program": "our DFT code", "known_error": "In our tests on over 100 crystals, our DFT code's and VASP's mean charges of an element differed by 0.01 e in the median, and by about 0.3 e at most, in perchlorates, where our DFT code's match a calculation with all the electrons."}, "notes": ["Sites are numbered by element in the order of the structure's list, and are given only where an element's atoms differ by 0.05 e or more.", "A Bader charge is not an oxidation state: in a salt it's usually smaller, and in an alloy it also counts how the atoms share the space.", "Our own script averages the atoms' charges, and gives any maximum of the density on a bond between two like atoms of a non-metal or metalloid to those atoms.", "Electrons between the atoms, as in an electride, count as an atom's unless the density has a maximum there.", "The remaining notes are on the crystal's structure and ground state.", "r²SCAN can give a metal moments that are too large, or that the real one lacks, and can choose the wrong order.", "r²SCAN's large moments on V made several metals' volumes over 5% too large in our tests."], "structure": {"cell": {"a": 2.97, "c": 15.155}, "sites": [["V", "2g", 0, 0, 0.2036], ["V", "2g", 0, 0, 0.4012], ["Mo", "1a", 0, 0, 0], ["Mn", "1d", 0.5, 0.5, 0.5], ["Mn", "2h", 0.5, 0.5, 0.1065], ["Mn", "2h", 0.5, 0.5, 0.3031]], "relaxed_in": "r²SCAN", "starting_structure": "a calculated one from the Alexandria database"}, "values": {"mean_charges_e": {"V": 0.6, "Mo": -0.07, "Mn": -0.47}, "charges_of_unlike_sites_e": {"Mn1": -0.6, "Mn2": -0.28, "Mn3": -0.59}, "mean_basin_volumes_Å3": {"V": 11.5, "Mo": 16.4, "Mn": 14.2}}, "ground_state": {"method": "r²SCAN", "program": "our DFT code", "energy_above_hull_meV_per_atom": 52, "magnetic_order": "ferrimagnetic"}, "run_times": {"this_property": ["Our DFT code, r²SCAN single point with Bader charges (10 atoms, 676 k-points, spin-polarised): 96 s on 4 vCPUs (AMD EPYC)."]}}